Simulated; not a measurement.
{"formula": "ZnB12H12", "space_group": "P-1", "property": "spin–orbit splittings at the band edges", "method": {"name": "r²SCAN with spin–orbit coupling", "program": "dft", "known_error": "In our tests on 11 semiconductors with no atom heavier than tellurium, r²SCAN's split-off energies were typically 5% under the measured ones (in Carrier and Wei, arXiv:cond-mat/0403409), while its gaps are usually too narrow, and its spin splittings have had only one test against measurement (Sakano et al., arXiv:1205.3005)."}, "notes": ["The bands, and so the gap, were made self-consistent with spin–orbit coupling, with no atom moved.", "The crystal has an inversion, which with time reversal keeps every level twofold, so no band's spins are split.", "Coordinates of k are in the reciprocal axes of the conventional cell.", "The remaining notes are on the crystal's structure and ground state.", "The gap in r²SCAN+rVV10 is typically 20 to 30% too narrow, by our tests."], "caution": "The crystal's structure or ground state is in some doubt; see the notes after the results.", "values": {"r²SCAN_gap_without_the_coupling_eV": 4.75, "r²SCAN_gap_with_the_coupling_eV": 4.75, "valence_top_at": "near k = (0.29, 0.04, 0.29)", "conduction_bottom_at": "near k = (0, 0.42, 0.25)", "valence_spin_splitting_meV": 0, "valence_spin_splitting_coefficient_α_eV_Å": 0, "conduction_spin_splitting_meV": 0, "conduction_spin_splitting_coefficient_α_eV_Å": 0}, "structure": {"cell": {"a": 6.598, "b": 6.522, "c": 11.512, "alpha": 78.94, "beta": 80.42, "gamma": 69.12}, "sites": [["Zn", "2i", 0.2036, 0.1856, 0.2366], ["B", "2i", 0.063, 0.9649, 0.705], ["B", "2i", 0.0723, 0.8142, 0.8542], ["B", "2i", 0.1468, 0.0563, 0.8183], ["B", "2i", 0.1614, 0.6654, 0.7276], ["B", "2i", 0.288, 0.0569, 0.6697], ["B", "2i", 0.2909, 0.8151, 0.6138], ["B", "2i", 0.3028, 0.8134, 0.9111], ["B", "2i", 0.3053, 0.5718, 0.8552], ["B", "2i", 0.4696, 0.3364, 0.1801], ["B", "2i", 0.4785, 0.186, 0.3292], ["B", "2i", 0.4323, 0.963, 0.7972], ["B", "2i", 0.5528, 0.4279, 0.2935], ["H", "2i", 0.0416, 0.2229, 0.8571], ["H", "2i", 0.0934, 0.1865, 0.081], ["H", "2i", 0.1095, 0.9292, 0.3351], ["H", "2i", 0.0577, 0.561, 0.7032], ["H", "2i", 0.2969, 0.442, 0.1399], ["H", "2i", 0.2841, 0.224, 0.6059], ["H", "2i", 0.3122, 0.1863, 0.3933], ["H", "2i", 0.2856, 0.814, 0.5114], ["H", "2i", 0.4472, 0.5939, 0.3328], ["H", "2i", 0.3093, 0.8127, 0.0135], ["H", "2i", 0.3081, 0.4051, 0.919], ["H", "2i", 0.4643, 0.9325, 0.178]], "relaxed_in": "r²SCAN+rVV10", "starting_structure": "a guess, made by putting other elements into another crystal's structure, and relaxing or resizing it with learned potentials"}, "ground_state": {"method": "r²SCAN+rVV10", "program": "dft", "energy_above_hull_meV_per_atom": 0, "magnetic_order": "none"}, "notes_on_the_results": {"notes": ["Without the coupling, neither edge is a threefold level that lies clear of the other bands, so no split-off energy is given.", "The remaining notes are on the crystal's structure and ground state.", "The crystal's relaxation moved far from the starting structure."]}, "run_times": {"this_property": ["r²SCAN single point, 2 runs (50 atoms): 5 s (24 k-points) and 12 s (100 k-points) on 16 vCPUs (AMD EPYC).", "r²SCAN single point with band energies, 3 runs (50 atoms, 24 k-points): from 6 s (bands at 29 k-points) to 25 s (bands at 114 k-points) on 16 vCPUs, summing to 39 s.", "r²SCAN+SOC single point with band energies (50 atoms, 24 k-points, with a search for the band edges over many further k-points): 22 s on 16 vCPUs (Intel Xeon).", "Together these used 21 vCPU-minutes."]}}